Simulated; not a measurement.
{"formula": "Ni2PdF6", "space_group": "P-31m", "property": "relaxed structure and formation energy", "method": {"name": "r²SCAN+U (U = 2.4 eV on Ni)", "program": "dft", "known_error": "On oxides and halides with a U in our tests, it missed measured formation enthalpies by 0.03 eV per atom and volumes by 1% on average. Its competing phases and elements may have used any of our builds. Put on one zero, their energies agreed within 0.13 meV per atom in nine of ten, but about one magnetic run in fifty ended in another state."}, "notes": ["A learned potential took the relaxation's first steps, and DFT finished it. No distortion of lower symmetry was looked for, except any that an order of spins or orbitals brings, so the crystal may be unstable against one.", "The hull is built from a list of measured and predicted phases of these elements, in the same method. Most of those were relaxed by a learned potential and then loosely by DFT, which in a few left the potential's cell as it was.", "The energies of the metals with a U, and of O₂, F₂ and Cl₂, each have a shift that is fitted to measured formation enthalpies.", "In our tests on fluorides of Cr and Co, the method favoured the metal's higher valence by about 0.2 eV per metal atom, which bears on the energy above the hull.", "The formation energy is relative to Ni's fitted energy, fcc Pd (ferromagnetic in r²SCAN, unlike the real metal; the moments lower that metal by about 10 meV per Pd atom) and F₂'s fitted energy.", "Our list of phases has no other structure of this formula, so none was compared.", "r²SCAN+U can choose the wrong magnetic order, or give one to a crystal that really has none."], "caution": "Some of these results are doubtful; see the notes after them.", "values": {"formation_energy_eV_per_atom": -2.001, "energy_above_hull_meV_per_atom": 14, "band_gap_eV": 2.17, "gap_is_direct": false, "least_direct_gap_eV": 2.45, "density_g_per_cm3": 5.21, "volume_Å3_per_atom": 11.95, "magnetic_order": "ferrimagnetic", "kind_of_order_is_decided_in_this_method": true, "net_moment_μB_per_formula_unit": 2.0, "dimensions_of_bonding": 3, "is_polar": false, "nearest_neighbours_Å": {"Ni–F": 2.0, "Pd–F": 2.19}, "neighbours": {"Ni": "6 F at 2.00 Å [NiF₆ octahedron, angles 83 to 94°]", "Pd": "6 F at 2.19 Å [PdF₆ octahedron]", "F": "2 Ni at 2.00 Å and 1 Pd at 2.19 Å"}, "shortest_distances_of_other_pairs_Å": {"Ni–Ni": 2.99, "Ni–Pd": 3.78}, "lowest_mixture_of_other_formulas": [{"formula": "NiF2", "space_group": "P4_2/mnm", "share_of_atoms": 0.667, "formation_energy_eV_per_atom": -2.309, "structure_is_from": "the Materials Project"}, {"formula": "PdF2", "space_group": "Pa-3", "share_of_atoms": 0.333, "formation_energy_eV_per_atom": -1.426, "structure_is_from": "the Materials Project"}], "energy_above_that_mixture_meV_per_atom": 14}, "structure": {"cell": {"a": 5.176, "c": 4.636}, "sites": [["Ni", "2c", "1/3", "2/3", 0], ["Pd", "1b", 0, 0, 0.5], ["F", "6k", 0.3481, 0, 0.2317]], "relaxed_in": "r²SCAN+U (U = 2.4 eV on Ni)", "before_relaxation": {"source": "a calculated one from the Alexandria database", "space_group": "P-31m", "cell": {"a": 5.275, "c": 4.617}, "sites": [["Ni", "2c", "1/3", "2/3", 0], ["Pd", "1b", 0, 0, 0.5], ["F", "6k", 0.3511, 0, 0.2337]]}}, "notes_on_the_results": {"notes": ["Through its 6 F, Ni shares edges with 3 Ni, and corners with 6 Pd. Through its 6 F, Pd shares corners with 12 Ni.", "The PdF₂ in the mixture lies 2 meV per atom below its usual form, which is in space group P4_2/mnm (COD 2310524).", "Occupations of the d shells' natural orbitals, out of 1 for each spin, with U = 2.4 eV on Ni: Ni, majority 1.00 × 3, 0.99 × 2 and minority 1.00 × 3, 0.11 × 2.", "The band gap runs from the top of the valence bands at L in the minority spin to the bottom of the conduction bands at L in the other. The least direct gap within one spin lies at L.", "The crystal has moments on Pd, which has no U, and in our tests on such compounds the gap in r²SCAN+U was typically a third of HSE06's."]}, "run_times": {"relaxation_and_ground_state": ["The learned potential PET-OMat, first guess at the structure, which DFT may not use (9 atoms): 10 s on 4 vCPUs (Intel Xeon).", "r²SCAN+U single point, 14 runs: from 6 s (9 atoms, 96 k-points, light settings) to 24 s (18 atoms, 48 k-points, spin-polarised, light settings) on 4 vCPUs (AMD EPYC), summing to 3.2 min.", "r²SCAN+U single point (18 atoms, 48 k-points, spin-polarised, light settings): 7 s on 16 vCPUs (AMD EPYC).", "r²SCAN+U relaxation, 2 runs (9 atoms, 96 k-points, spin-polarised): 14 s (6 steps) and 16 s (5 steps) on 4 vCPUs (AMD EPYC).", "r²SCAN+U single point with band energies (9 atoms, 392 k-points, bands at 84 k-points, spin-polarised): 10 s on 16 vCPUs (AMD EPYC).", "r²SCAN+U single point with band energies, 2 runs (9 atoms, 392 k-points, spin-polarised): 16 s (bands at 20 k-points) and 19 s (bands at 42 k-points) on 4 vCPUs (AMD EPYC).", "Together these used 22 vCPU-minutes."]}}